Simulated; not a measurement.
{"formula": "MnCu3", "space_group": "Pmmn", "property": "plasma frequency and Fermi velocity", "method": {"name": "r²SCAN", "program": "The DFT code and BoltzTraP2 26.3.1", "known_error": "In our tests on 28 metals, its plasma frequencies missed the measured ones by 13% in the median and were mostly too high, most of all in the magnets Fe and FeSn, at 1.7 and 2.6 times the measured."}, "notes": ["BoltzTraP2 interpolated the bands from 6240 irreducible k-points. The sums over the Fermi surface are at 300 K, without spin–orbit coupling. The plasma frequency is Drude's, unscreened. All electrons are taken to have one mean free path λ, which isn't calculated. Correlations that make electrons heavier are left out.", "These are the figures of the magnetic order that is given, and can change much with that order.", "The remaining notes are on the crystal's structure and ground state.", "r²SCAN can give a metal moments that are too large, or that the real one lacks, and can choose the wrong order."], "structure": {"origin_choice": 2, "cell": {"a": 4.243, "b": 5.128, "c": 4.502}, "sites": [["Mn", "2a", 0.25, 0.25, 0.1546], ["Cu", "2b", 0.25, 0.75, 0.1704], ["Cu", "4e", 0.25, 0.5017, 0.6588]], "relaxed_in": "r²SCAN", "starting_structure": "a calculated one from the Alexandria database"}, "values": {"plasma_frequency_eV": 6.62, "rms_fermi_velocity_1e5_m_per_s": 7.62, "resistivity_times_mean_free_path_1e-16_ohm_m2": 9.6, "lowest_plasma_frequency_eV": 6.21, "highest_plasma_frequency_eV": 7.19, "resistivity_times_mean_free_path_along_best_axis_1e-16_ohm_m2": 8.46, "resistivity_times_mean_free_path_along_worst_axis_1e-16_ohm_m2": 11.0, "spin_polarisation_of_current_percent": 51}, "ground_state": {"method": "r²SCAN", "program": "dft", "energy_above_hull_meV_per_atom": 16, "magnetic_order": "ferromagnetic"}, "notes_on_the_results": {"notes": ["The plasma frequency is 7.19 eV along a, 6.43 along c and 6.21 along b, with a root mean square of 6.62.", "The resistivity times λ is 8.46 × 10⁻¹⁶ Ω m² along a, 9.69 along b and 11.0 along c, with a harmonic mean of 9.60.", "The mean plasma frequency is 5.75 eV for the majority spin and 3.28 eV for the minority spin, which add in squares. In these sums the two spins have 0.16 and 0.20 states per eV and atom, with root-mean-square velocities of 9.94 and 5.06 × 10⁵ m/s. With one relaxation time, the current's spin polarisation is 51%, in favour of the majority spin."]}, "run_times": {"this_property": ["r²SCAN single point with band energies, 29 runs (8 atoms, 864 k-points, spin-polarised): from 17 s (bands at 320 k-points) to 32 s (bands at 383 k-points) on 16 vCPUs (AMD EPYC), summing to 11 min.", "BoltzTraP2, band interpolation and Boltzmann transport, 4 runs (8 atoms, 11 bands): from 14 s (330 irreducible k-points) to 49 s (2,299 irreducible k-points) on 4 vCPUs (AMD EPYC), summing to 1.8 min.", "BoltzTraP2, band interpolation and Boltzmann transport (8 atoms, 11 bands, 6,240 irreducible k-points): 2.6 min on 32 vCPUs (Intel Xeon).", "Together these used 4.5 vCPU-hours."]}}